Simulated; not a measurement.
{"series": "Core levels after adsorption of butyl compounds, BuX, on bare W(110)", "what_changes": "the head group X", "about": "These values are gathered from the members' own records, and the series may have further members that aren't given here. A pair of members is compared in the methods that have both. The methods disagree on it if two put it in opposite orders, each by more than any stated margin, and it's otherwise too close to tell if one is within that margin. Signs are counted likewise. A percentage is null where the mean size is within the margin. Agreement between methods doesn't show that they're right.", "quantities": [{"quantity": "shift of the named atom's line from the free molecule's, in eV", "methods_and_checks": ["Plane-wave PAW DFT in VASP 6.6.1, as the difference of total energies with and without a core hole, corrected on a surface for the hole's periodic images. Each functional takes the same structure, which r²SCAN+rVV10 in our DFT code relaxed, mostly from a learned potential's proposal. Each element's binding energies are tied to one measured line, so the functionals' agreement on their size shows little, and it's their changes between members that test them. The runs have a frozen core, and on our test molecules r²SCAN's 2p shifts of Al, Si, P and S were on average 6 to 7% larger than all-electron PySCF's, by up to 0.6 eV, and some metals' were off by as large a share or more. A small shift whose initial- and final-state parts nearly cancel can be off by a larger one. A member with unlike atoms of an element gives the sort that its note names. Unless the quantity names an element, that atom can be of another element from one member to the next, as the one that binds comes first. Outside metals each face has its own zero, its vacuum level, so a change of binding energy between faces includes that of their potentials, and spectra wouldn't show it as it stands. Members can differ in their site and coverage, and their own records have the known errors."], "members": [{"member": "BuNH2", "note": "1s of N in BuNH2, bonded to 2 H and C, and to W of the surface; counted from free BuNH2's N bonded to 2 H and C; its sort is unchecked against measurements", "r²SCAN": 0.17, "RPBE": -0.01, "PBEsol": 0.14}, {"member": "BuOH", "note": "1s of O in BuOH, bonded to H and C, and to W of the surface; counted from free BuOH's O bonded to H and C; its sort is unchecked against measurements", "r²SCAN": -0.21, "RPBE": -0.42, "PBEsol": -0.25}, {"member": "BuSH", "note": "2p3/2 of S in BuSH, bonded to H and C, and to 2 W of the surface; counted from free BuSH's S bonded to H and C; its sort is unchecked against measurements", "r²SCAN": -0.04, "RPBE": -0.27, "PBEsol": -0.1}], "agreement": {"margin": 0.1, "all methods": {"on_each_member's_sign": {"agree": 1, "disagree": 0, "too_close_to_tell": 2}, "on_each_pair's_order": {"agree": 3, "disagree": 0}}, "RPBE against r²SCAN": {"on_each_member's_sign": {"agree": 1, "disagree": 0, "too_close_to_tell": 2}, "on_each_pair's_order": {"agree": 3, "disagree": 0}, "mean_difference": -0.207, "mean_absolute_difference_as_percent_of_the_mean_size": 147.6, "mean_absolute_difference_in_changes_between_members_as_percent_of_their_mean_size": 13.2}, "PBEsol against r²SCAN": {"on_each_member's_sign": {"agree": 2, "disagree": 0, "too_close_to_tell": 1}, "on_each_pair's_order": {"agree": 3, "disagree": 0}, "mean_difference": -0.0433, "mean_absolute_difference_as_percent_of_the_mean_size": 31.0, "mean_absolute_difference_in_changes_between_members_as_percent_of_their_mean_size": 7.9}}}, {"quantity": "C 1s binding energy from the Fermi level, in eV", "methods_and_checks": ["Plane-wave PAW DFT in VASP 6.6.1, as the difference of total energies with and without a core hole, corrected on a surface for the hole's periodic images. Each functional takes the same structure, which r²SCAN+rVV10 in our DFT code relaxed, mostly from a learned potential's proposal. Each element's binding energies are tied to one measured line, so the functionals' agreement on their size shows little, and it's their changes between members that test them. The runs have a frozen core, and on our test molecules r²SCAN's 2p shifts of Al, Si, P and S were on average 6 to 7% larger than all-electron PySCF's, by up to 0.6 eV, and some metals' were off by as large a share or more. A small shift whose initial- and final-state parts nearly cancel can be off by a larger one. A member with unlike atoms of an element gives the sort that its note names. Unless the quantity names an element, that atom can be of another element from one member to the next, as the one that binds comes first. Outside metals each face has its own zero, its vacuum level, so a change of binding energy between faces includes that of their potentials, and spectra wouldn't show it as it stands. Members can differ in their site and coverage, and their own records have the known errors."], "members": [{"member": "BuNH2", "note": "1s of C in BuNH2, bonded to 2 H, N and C; its sort is unchecked against measurements", "r²SCAN": 285.98, "RPBE": 285.95, "PBEsol": 285.92}, {"member": "BuOH", "note": "1s of C in BuOH, bonded to 2 H, O and C; its sort is unchecked against measurements", "r²SCAN": 286.7, "RPBE": 286.63, "PBEsol": 286.6}, {"member": "BuSH", "note": "1s of C in BuSH, bonded to 2 H, C and S; its sort is unchecked against measurements", "r²SCAN": 285.02, "RPBE": 284.99, "PBEsol": 285.02}], "agreement": {"margin": 0.1, "all methods": {"on_each_member's_sign": {"agree": 3, "disagree": 0}, "on_each_pair's_order": {"agree": 3, "disagree": 0}}, "RPBE against r²SCAN": {"on_each_member's_sign": {"agree": 3, "disagree": 0}, "on_each_pair's_order": {"agree": 3, "disagree": 0}, "mean_difference": -0.0433, "mean_absolute_difference_as_percent_of_the_mean_size": 0.0, "mean_absolute_difference_in_changes_between_members_as_percent_of_their_mean_size": 2.4}, "PBEsol against r²SCAN": {"on_each_member's_sign": {"agree": 3, "disagree": 0}, "on_each_pair's_order": {"agree": 3, "disagree": 0}, "mean_difference": -0.0533, "mean_absolute_difference_as_percent_of_the_mean_size": 0.0, "mean_absolute_difference_in_changes_between_members_as_percent_of_their_mean_size": 6.0}}}, {"quantity": "shift from the substrate's own line, of a surface atom that the species has changed, in eV", "methods_and_checks": ["Plane-wave PAW DFT in VASP 6.6.1, as the difference of total energies with and without a core hole, corrected on a surface for the hole's periodic images. Each functional takes the same structure, which r²SCAN+rVV10 in our DFT code relaxed, mostly from a learned potential's proposal. Each element's binding energies are tied to one measured line, so the functionals' agreement on their size shows little, and it's their changes between members that test them. The runs have a frozen core, and on our test molecules r²SCAN's 2p shifts of Al, Si, P and S were on average 6 to 7% larger than all-electron PySCF's, by up to 0.6 eV, and some metals' were off by as large a share or more. A small shift whose initial- and final-state parts nearly cancel can be off by a larger one. A member with unlike atoms of an element gives the sort that its note names. Unless the quantity names an element, that atom can be of another element from one member to the next, as the one that binds comes first. Outside metals each face has its own zero, its vacuum level, so a change of binding energy between faces includes that of their potentials, and spectra wouldn't show it as it stands. Members can differ in their site and coverage, and their own records have the known errors."], "members": [{"member": "BuNH2", "note": "4f7/2 of surface W bonded to 10 W, and to N of the species; its sort is unchecked against measurements", "r²SCAN": -0.07, "RPBE": -0.08, "PBEsol": -0.07}, {"member": "BuOH", "note": "4f7/2 of surface W bonded to 10 W, and to O of the species; its sort is unchecked against measurements", "r²SCAN": 0.04, "RPBE": 0.03, "PBEsol": 0.05}, {"member": "BuSH", "note": "4f7/2 of surface W bonded to 10 W, and to S of the species; its sort is unchecked against measurements", "r²SCAN": -0.23, "RPBE": -0.22, "PBEsol": -0.21}], "agreement": {"margin": 0.1, "all methods": {"on_each_member's_sign": {"agree": 1, "disagree": 0, "too_close_to_tell": 2}, "on_each_pair's_order": {"agree": 3, "disagree": 0}}, "RPBE against r²SCAN": {"on_each_member's_sign": {"agree": 1, "disagree": 0, "too_close_to_tell": 2}, "on_each_pair's_order": {"agree": 3, "disagree": 0}, "mean_difference": -0.00333, "mean_absolute_difference_as_percent_of_the_mean_size": 8.8, "mean_absolute_difference_in_changes_between_members_as_percent_of_their_mean_size": 7.4}, "PBEsol against r²SCAN": {"on_each_member's_sign": {"agree": 1, "disagree": 0, "too_close_to_tell": 2}, "on_each_pair's_order": {"agree": 3, "disagree": 0}, "mean_difference": 0.01, "mean_absolute_difference_as_percent_of_the_mean_size": 8.8, "mean_absolute_difference_in_changes_between_members_as_percent_of_their_mean_size": 7.4}}}]}